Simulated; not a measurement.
{"formula": "Cs3Ag2BiBr8", "space_group": "P-3m1", "property": "electric field gradients and quadrupole couplings", "method": {"name": "r²SCAN+rVV10", "program": "dft", "known_error": "In our tests on 74 crystals, 83 quadrupole couplings of various elements lay typically 10% from the measured ones, and within 25% four times in five, though small ones can be far off."}, "notes": ["The gradients are for atoms at rest. Vzz is the tensor's principal value of largest size. A coupling is the size of eQVzz/h, for the isotope's tabulated quadrupole moment Q (Stone, IAEA, INDC(NDS)-0833, 2021, and for Bi arXiv:2503.19488). A site's number counts its element's sites in the structure's order. The gradients are calculated with harder PAW data than usual, which can change the gradients at elements other than Bi by about a tenth.", "Spin–orbit coupling is left out, which can move the gradients at and beside Bi. In our tests it moved some heavy elements' by next to nothing, and Bi's in Bi₂Se₃ by over half.", "The remaining notes are on the crystal's structure and ground state.", "r²SCAN+rVV10 puts Cu's and Ag's filled d levels too high, so such a compound's gap is typically 1 to 2 eV too narrow, and can close.", "With spin–orbit coupling a gap in r²SCAN+rVV10 is usually too narrow, so it needn't be nearer the real one than the gap without."], "structure": {"cell": {"a": 7.694, "c": 10.439}, "sites": [["Cs", "1a", 0, 0, 0], ["Cs", "2d", "1/3", "2/3", 0.3833], ["Ag", "2d", "1/3", "2/3", 0.8229], ["Bi", "1b", 0, 0, 0.5], ["Br", "2d", "1/3", "2/3", 0.0616], ["Br", "6i", 0.1672, 0.8328, 0.6692]], "relaxed_in": "r²SCAN+rVV10", "starting_structure": "a calculated one from the Alexandria database"}, "values": {"sites": {"Cs1": {"Vzz_1e21_V_per_m2": -0.74, "asymmetry": 0.0, "isotope": "133Cs", "quadrupole_coupling_size_MHz": 0.062, "highest_NQR_line_MHz": 0.013}, "Cs2": {"Vzz_1e21_V_per_m2": -5.65, "asymmetry": 0.0, "isotope": "133Cs", "quadrupole_coupling_size_MHz": 0.469, "highest_NQR_line_MHz": 0.1}, "Ag": {"Vzz_1e21_V_per_m2": -11.3, "asymmetry": 0.0}, "Bi": {"Vzz_1e21_V_per_m2": -0.27, "asymmetry": 0.0, "Vzz_axis": "along c", "isotope": "209Bi", "quadrupole_coupling_size_MHz": 2.74, "highest_NQR_line_MHz": 0.457}, "Br1": {"Vzz_1e21_V_per_m2": 21.7, "asymmetry": 0.0, "isotope": "79Br", "quadrupole_coupling_size_MHz": 162, "highest_NQR_line_MHz": 80.8}, "Br2": {"Vzz_1e21_V_per_m2": 28.9, "asymmetry": 0.04, "isotope": "79Br", "quadrupole_coupling_size_MHz": 216, "highest_NQR_line_MHz": 108}}}, "ground_state": {"method": "r²SCAN+rVV10", "program": "dft", "energy_above_hull_meV_per_atom": 81, "magnetic_order": "none"}, "notes_on_the_results": {"notes": ["By Löwdin's projections, Bi's p orbital along the axis of Vzz holds 0.68 electrons, and the two across it 0.68 each on average. These counts move charge from anions to cations, so they compare only between sites with like neighbours, and to about 0.03 electron. In our tests an imbalance of under 0.2 electron followed the gradient poorly."]}, "run_times": {"this_property": ["r²SCAN+rVV10 single point with electric field gradients (14 atoms, 100 k-points, 800 eV cutoff): 2.1 min on 4 vCPUs (Intel Xeon).", "r²SCAN+rVV10 single point (14 atoms, 100 k-points): 53 s on 4 vCPUs (Intel Xeon).", "Together these used 12 vCPU-minutes."]}}